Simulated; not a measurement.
{"formula": "SrAlF5", "space_group": "P2_1/c", "property": "Bader charges", "method": {"name": "r²SCAN, with Bader's analysis of the density", "program": "our DFT code", "known_error": "In our tests on over 100 crystals, our DFT code's and VASP's mean charges of an element differed by 0.01 e in the median, and by about 0.3 e at most, in perchlorates, where our DFT code's match a calculation with all the electrons."}, "notes": ["A Bader charge is not an oxidation state: in a salt it's usually smaller, and in an alloy it also counts how the atoms share the space.", "Our own script averages the atoms' charges, and gives any maximum of the density on a bond between two like atoms of a non-metal or metalloid to those atoms.", "The remaining notes are on the crystal's structure and ground state.", "The gap of a halide in r²SCAN is typically 25 to 35% too narrow, by our tests."], "structure": {"cell": {"a": 8.93, "b": 7.446, "c": 13.425, "beta": 127.51}, "sites": [["Sr", "4e", 0.1752, 0.2183, 0.3595], ["Sr", "4e", 0.2642, 0.7202, 0.5395], ["Al", "4e", 0.2961, 0.206, 0.6641], ["Al", "4e", 0.3052, 0.6962, 0.3133], ["F", "4e", 0.0747, 0.2142, 0.6367], ["F", "4e", 0.1179, 0.7303, 0.1507], ["F", "4e", 0.1517, 0.5616, 0.3314], ["F", "4e", 0.2226, 0.611, 0.8489], ["F", "4e", 0.2295, 0.0511, 0.5428], ["F", "4e", 0.2392, 0.1111, 0.0604], ["F", "4e", 0.3704, 0.0122, 0.7757], ["F", "4e", 0.3978, 0.1628, 0.3023], ["F", "4e", 0.458, 0.6901, 0.7865], ["F", "4e", 0.4906, 0.6811, 0.4766]], "relaxed_in": "r²SCAN", "starting_structure": "a measured one from the Crystallography Open Database"}, "values": {"mean_charges_e": {"Sr": 1.76, "Al": 2.64, "F": -0.88}, "mean_basin_volumes_Å3": {"Sr": 16.3, "Al": 3.0, "F": 13.8}}, "ground_state": {"method": "r²SCAN", "program": "our DFT code", "energy_above_hull_meV_per_atom": 0, "magnetic_order": "none"}, "run_times": {"this_property": ["Our DFT code, r²SCAN single point with Bader charges (56 atoms, 60 k-points): 34 s on 16 vCPUs (AMD EPYC)."]}}